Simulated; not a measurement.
{"material": "amorphous SiO₂/largely crystalline HfO₂ with an oxide layer of 75% Lu and 25% Ca", "family": "dipole layers between amorphous silica and largely crystalline hafnia", "design": {"dopant": "Ca", "codopant": "Lu", "share": 75}, "added_cations_1e14_per_cm2": {"Ca": 1.81, "Lu": 5.44}, "method": "Learned potentials made this structure. NEP89 quenched the two films, and PET-MAD relaxed them, and then, with every mass set to 25 u, melted the middle of the stack at 5000 K, held it at 3200 K for 4.5 ps, cooled it to 1400 K in 9 ps and then to 100 K, and relaxed it. r²SCAN at 500 eV (PAW, Γ point, dipole correction) then relaxed it for up to 12 steps, towards 0.12 eV/Å. Atoms tagged 0 stayed where the potentials put them, and those tagged 2 moved as one body. The undoped stacks' and crystalline oxides' values were calculated beforehand in the DFT code, with the same PAW files. A threshold shift is the vacuum step of a blank, which is the same stack with a layer of HfO₂, less this stack's.", "check_against_measurements": "This method missed its check: for six elements, differences between mean shifts were 0.32 V off, where 0.25 was allowed and predicting no change gives 0.44. That supports a large change's direction, and not its size. The other quantities are unchecked. No measured shift was compared for Ca. No measured shift was compared for Lu.", "limits": "There is no silicon channel, gate metal or fixed charge, and the layer was put at the interface by hand. The potentials have no explicit long-range electrostatics. PET-MAD's energies favour large dipoles more than r²SCAN's do, so it probably exaggerates differences between layers. The slab's free faces can set its gap. The melt's height is fixed by an assumed volume for each oxide, which the added thickness mostly repeats.", "note": "This is one small glass. Its step scatters from glass to glass by 0.6 to 1.2 V, depending on the layer, so only the mean of many is a prediction. A state's shares are as the DFT code divides it among the atoms, and another division would give other shares.", "zero_of_the_shifts": "The blank only adds HfO₂ to HfO₂, which should shift nothing, yet its vacuum step lies 0.26 ± 0.05 V from that of the stack with no layer, for an unknown cause. So the zero of these shifts is unsure by about that much, and those from the blank were mostly more negative than the measured ones.", "threshold_shift_of_all_cells_V": {"mean": -0.442, "standard_error": 0.078, "cells": 128, "mean_from_the_stack_with_no_layer": -0.178}, "r2SCAN": {"vacuum_step_hafnia_less_silica_eV": -0.88, "slab_gap_eV": 3.868, "highest_filled_state_shares": {"O": 0.93, "Si": 0.0, "Hf": 0.02, "Lu": 0.05, "Ca": 0.0}, "lowest_empty_state_shares": {"O": 0.42, "Si": 0.0, "Hf": 0.56, "Lu": 0.01, "Ca": 0.0}, "threshold_shift_V": -0.489, "largest_force_left_eV_per_angstrom": 0.108, "dopants": {"Ca": {"effective_coordination_number": 4.83, "oxygen_bond_angstrom": 2.397, "share_of_its_oxygens_on_Si": 0.82, "share_of_its_oxygens_on_Hf": 0.18}, "Lu": {"effective_coordination_number": 4.83, "oxygen_bond_angstrom": 2.178, "share_of_its_oxygens_on_Si": 0.5, "share_of_its_oxygens_on_Hf": 0.54}}, "Si_O_Si_bridges": 41, "oxygens_on_one_Si": 14, "O_O_bonds": 0}, "structure_from_the_learned_potentials": {"cell_angstrom": [10.5, 10.5, 29.0], "elements": "O O Si O O O O Si Si O O Si O O O Si O O Si Si Si O O Si O O O Si O O Si Si O O O O O Si Si O O O Si Si O O Si O O Si O O O O O O O O O Si O Si Si O O O O Si Si O O Si Hf O O O Hf Hf O O O Hf O Hf O Hf Hf O O Hf Hf O O O O Hf O O O O Hf Hf O Hf Hf O O O O O O O O O Hf Hf Hf Hf O O O O O Hf O O Hf O O O O Hf O O O Hf Hf O O O Hf O O O Lu O O O Ca O O Lu Lu O Lu O O O Lu O Lu Ca O", "tags": "1000101110101100011011011111001100111011010100010001010111100101000010001122121211112122222221222112121221121122111212221221111111121222112212211111111111111111111", "positions_angstrom": [[9.87, 3.221, 9.771], [0.514, 7.755, 8.068], [7.578, 5.099, 6.106], [5.448, 2.96, 7.46], [4.123, 4.795, 13.885], [6.96, 9.418, 5.889], [7.892, 0.267, 10.756], [9.475, 4.554, 10.634], [2.665, 0.51, 9.532], [1.35, 4.02, 5.522], [9.083, 7.275, 17.369], [0.034, 3.964, 6.506], [4.482, 10.096, 13.182], [5.406, 0.34, 10.651], [3.249, 5.728, 5.752], [6.077, 6.374, 8.36], [7.47, 6.648, 5.532], [9.898, 5.935, 9.869], [10.244, 1.644, 9.89], [3.808, 7.034, 6.516], [6.876, 3.279, 11.302], [7.869, 4.527, 10.933], [5.039, 7.69, 5.688], [3.946, 3.691, 12.709], [4.224, 4.134, 9.623], [6.666, 2.437, 9.925], [7.704, 2.335, 12.35], [6.282, 7.358, 11.257], [6.71, 7.757, 7.793], [0.316, 5.029, 7.698], [6.677, 0.8, 9.806], [4.493, 9.932, 11.607], [4.504, 6.445, 7.89], [2.979, 3.756, 7.593], [1.328, 1.421, 9.7], [3.023, 10.376, 10.984], [10.237, 4.366, 12.089], [4.164, 3.02, 8.417], [9.927, 4.837, 13.69], [1.935, 1.582, 15.665], [4.05, 3.232, 5.269], [1.953, 5.791, 9.472], [5.555, 2.891, 5.854], [5.191, 2.328, 17.284], [9.461, 0.794, 8.7], [3.743, 1.508, 8.826], [9.966, 0.881, 7.171], [4.99, 8.397, 11.342], [0.534, 10.145, 6.858], [2.902, 4.169, 6.002], [2.411, 9.718, 8.598], [7.738, 7.995, 11.4], [6.595, 4.036, 5.342], [5.495, 3.595, 12.098], [0.008, 2.388, 6.894], [3.409, 2.307, 13.327], [8.634, 0.225, 13.532], [2.706, 3.939, 11.597], [0.376, 3.87, 14.572], [0.559, 6.25, 8.709], [9.084, 4.483, 5.941], [8.504, 0.919, 12.125], [1.488, 8.949, 7.512], [6.13, 6.397, 9.953], [8.576, 0.774, 6.361], [6.12, 1.372, 5.679], [6.996, 5.216, 7.642], [7.029, 0.372, 6.615], [3.114, 5.098, 10.409], [2.605, 8.134, 6.626], [6.599, 0.377, 8.24], [6.583, 7.89, 6.169], [3.274, 7.694, 16.231], [9.894, 0.359, 17.426], [6.52, 5.563, 23.722], [1.601, 0.315, 21.916], [7.196, 4.81, 18.365], [2.712, 9.062, 22.198], [0.088, 8.787, 19.587], [9.377, 3.813, 21.718], [3.708, 7.309, 18.25], [1.685, 7.516, 19.199], [0.186, 9.391, 15.329], [3.592, 0.208, 19.544], [4.077, 2.065, 23.687], [1.341, 10.407, 16.698], [0.125, 0.312, 23.304], [4.131, 0.316, 21.722], [9.326, 2.064, 23.678], [2.714, 2.065, 22.207], [7.962, 5.562, 22.195], [9.324, 5.568, 23.674], [6.521, 9.058, 23.723], [5.254, 9.275, 19.649], [1.268, 2.063, 23.731], [5.376, 0.309, 23.308], [4.128, 3.812, 21.723], [8.043, 9.074, 20.03], [2.778, 8.93, 20.172], [6.847, 3.81, 21.916], [4.944, 7.13, 19.708], [5.375, 7.31, 23.301], [8.077, 1.184, 19.562], [5.375, 3.811, 23.308], [7.963, 2.062, 22.2], [9.066, 4.016, 18.142], [2.877, 5.806, 20.125], [1.598, 3.813, 21.917], [6.727, 7.11, 18.62], [8.224, 5.535, 20.082], [9.375, 7.312, 21.711], [6.848, 0.311, 21.913], [5.046, 0.958, 18.225], [3.291, 9.751, 16.193], [3.49, 3.984, 19.443], [0.123, 3.813, 23.306], [9.035, 7.371, 19.395], [2.712, 5.564, 22.201], [1.267, 5.565, 23.725], [9.379, 0.316, 21.716], [5.18, 7.411, 15.583], [4.126, 7.31, 21.717], [6.52, 2.059, 23.727], [10.281, 4.064, 19.611], [0.155, 2.144, 19.991], [3.207, 2.109, 20.137], [10.009, 0.408, 19.489], [6.971, 5.469, 16.489], [6.493, 3.029, 17.859], [8.101, 8.138, 14.994], [2.508, 7.605, 14.443], [0.123, 7.312, 23.298], [0.234, 6.148, 19.498], [1.594, 7.313, 21.906], [4.078, 9.06, 23.673], [7.962, 9.061, 22.193], [6.982, 7.504, 16.565], [10.031, 1.278, 11.495], [6.846, 7.312, 21.906], [1.269, 9.059, 23.723], [6.835, 10.289, 18.91], [9.327, 9.063, 23.668], [4.076, 5.565, 23.678], [1.927, 5.904, 16.384], [8.226, 7.075, 13.22], [3.679, 6.216, 11.358], [8.313, 4.872, 13.852], [6.177, 6.542, 12.706], [1.176, 2.464, 12.94], [5.298, 5.068, 19.372], [1.472, 8.287, 17.335], [3.872, 0.786, 14.801], [4.089, 6.9, 13.27], [1.85, 0.337, 18.6], [1.817, 3.816, 16.455], [1.592, 3.949, 18.579], [3.87, 3.302, 17.492], [7.183, 9.596, 17.091], [8.766, 10.119, 15.581], [10.259, 6.426, 13.818], [0.244, 7.274, 15.779], [6.342, 4.221, 14.711], [5.356, 2.03, 15.701]]}, "structure_after_r2SCAN": {"cell_angstrom": [10.5, 10.5, 29.0], "elements": "O O Si O O O O Si Si O O Si O O O Si O O Si Si Si O O Si O O O Si O O Si Si O O O O O Si Si O O O Si Si O O Si O O Si O O O O O O O O O Si O Si Si O O O O Si Si O O Si Hf O O O Hf Hf O O O Hf O Hf O Hf Hf O O Hf Hf O O O O Hf O O O O Hf Hf O Hf Hf O O O O O O O O O Hf Hf Hf Hf O O O O O Hf O O Hf O O O O Hf O O O Hf Hf O O O Hf O O O Lu O O O Ca O O Lu Lu O Lu O O O Lu O Lu Ca O", "tags": "1000101110101100011011011111001100111011010100010001010111100101000010001122121211112122222221222112121221121122111212221221111111121222112212211111111111111111111", "positions_angstrom": [[9.865, 3.236, 9.678], [0.514, 7.755, 8.068], [7.578, 5.099, 6.106], [5.448, 2.96, 7.46], [4.08, 4.849, 13.789], [6.96, 9.418, 5.889], [7.896, 0.331, 10.702], [9.509, 4.548, 10.577], [2.662, 0.514, 9.524], [1.35, 4.02, 5.522], [9.141, 7.453, 17.104], [0.034, 3.964, 6.506], [4.572, 10.024, 13.118], [5.414, 0.499, 10.67], [3.249, 5.728, 5.752], [6.077, 6.374, 8.36], [7.47, 6.648, 5.532], [9.92, 5.955, 9.866], [10.257, 1.672, 9.855], [3.808, 7.034, 6.516], [6.89, 3.37, 11.21], [7.909, 4.592, 10.865], [5.039, 7.69, 5.688], [3.961, 3.763, 12.586], [4.25, 4.152, 9.591], [6.69, 2.517, 9.84], [7.689, 2.421, 12.27], [6.327, 7.42, 11.151], [6.71, 7.757, 7.793], [0.316, 5.029, 7.698], [6.679, 0.879, 9.776], [4.54, 9.971, 11.534], [4.504, 6.445, 7.89], [2.979, 3.756, 7.593], [1.337, 1.433, 9.675], [3.047, 10.383, 10.966], [10.302, 4.327, 11.995], [4.164, 3.02, 8.417], [10.014, 4.905, 13.544], [1.978, 1.683, 15.305], [4.05, 3.232, 5.269], [1.976, 5.824, 9.416], [5.555, 2.891, 5.854], [5.28, 2.515, 17.029], [9.461, 0.794, 8.7], [3.743, 1.508, 8.826], [9.966, 0.881, 7.171], [5.059, 8.476, 11.139], [0.534, 10.145, 6.858], [2.902, 4.169, 6.002], [2.411, 9.718, 8.598], [7.788, 8.049, 11.2], [6.595, 4.036, 5.342], [5.532, 3.751, 12.008], [0.008, 2.388, 6.894], [3.517, 2.311, 13.101], [8.599, 0.33, 13.444], [2.698, 4.018, 11.521], [0.447, 3.974, 14.472], [0.559, 6.25, 8.709], [9.084, 4.483, 5.941], [8.498, 1.019, 12.045], [1.488, 8.949, 7.512], [6.146, 6.359, 9.938], [8.576, 0.774, 6.361], [6.12, 1.372, 5.679], [6.996, 5.216, 7.642], [7.029, 0.372, 6.615], [3.136, 5.145, 10.345], [2.605, 8.134, 6.626], [6.599, 0.377, 8.24], [6.583, 7.89, 6.169], [3.323, 7.875, 16.027], [9.939, 0.512, 17.182], [6.572, 5.745, 23.418], [1.653, 0.497, 21.612], [7.262, 4.993, 18.089], [2.764, 9.244, 21.894], [0.142, 8.957, 19.316], [9.43, 3.996, 21.414], [3.773, 7.48, 17.997], [1.738, 7.678, 18.945], [0.248, 9.539, 15.08], [3.637, 0.387, 19.244], [4.13, 2.247, 23.382], [1.38, 10.562, 16.446], [0.178, 0.494, 22.999], [4.183, 0.498, 21.418], [9.379, 2.247, 23.374], [2.767, 2.247, 21.903], [8.014, 5.744, 21.89], [9.377, 5.75, 23.37], [6.574, 9.24, 23.419], [5.31, 9.456, 19.366], [1.321, 2.245, 23.426], [5.429, 0.492, 23.003], [4.181, 3.994, 21.419], [8.094, 9.264, 19.732], [2.834, 9.112, 19.872], [6.9, 3.993, 21.611], [5.019, 7.315, 19.439], [5.428, 7.492, 22.996], [8.125, 1.381, 19.308], [5.428, 3.993, 23.004], [8.016, 2.244, 21.896], [9.125, 4.182, 17.86], [2.924, 5.98, 19.833], [1.651, 3.995, 21.613], [6.794, 7.272, 18.342], [8.276, 5.716, 19.792], [9.428, 7.494, 21.407], [6.9, 0.494, 21.609], [5.105, 1.146, 17.948], [3.367, 9.928, 16.058], [3.559, 4.166, 19.17], [0.176, 3.995, 23.002], [9.092, 7.558, 19.113], [2.764, 5.747, 21.896], [1.32, 5.748, 23.42], [9.432, 0.499, 21.411], [5.199, 7.555, 15.32], [4.178, 7.492, 21.412], [6.573, 2.241, 23.422], [10.342, 4.242, 19.319], [0.222, 2.326, 19.714], [3.276, 2.284, 19.834], [10.067, 0.592, 19.242], [7.001, 5.631, 16.218], [6.573, 3.205, 17.622], [8.177, 8.225, 14.767], [2.516, 7.77, 14.252], [0.175, 7.494, 22.994], [0.283, 6.315, 19.223], [1.647, 7.495, 21.602], [4.13, 9.243, 23.369], [8.014, 9.244, 21.888], [6.995, 7.651, 16.299], [10.036, 1.345, 11.46], [6.898, 7.494, 21.601], [1.322, 9.242, 23.419], [6.877, 10.488, 18.649], [9.38, 9.246, 23.364], [4.129, 5.748, 23.374], [1.998, 6.087, 16.194], [8.35, 7.158, 13.013], [3.735, 6.279, 11.251], [8.408, 4.972, 13.709], [6.243, 6.658, 12.623], [1.233, 2.381, 13.02], [5.356, 5.251, 19.094], [1.516, 8.471, 17.089], [4.001, 0.879, 14.625], [4.125, 7.0, 13.158], [1.879, 0.531, 18.337], [1.952, 4.01, 16.191], [1.664, 4.119, 18.296], [3.961, 3.485, 17.209], [7.178, 9.731, 16.846], [8.809, 10.214, 15.432], [10.38, 6.49, 13.594], [0.32, 7.428, 15.536], [6.391, 4.354, 14.468], [5.464, 2.201, 15.453]]}, "run_times": ["melt and quench of 2 cells with the learned potential PET-MAD, 64 runs (163 atoms): 2,431 to 6,362 s each on 4 vCPUs (AMD EPYC, Intel Xeon).", "r²SCAN relaxation, 128 runs (163 atoms): 152 to 1,458 s each on 16 vCPUs (AMD EPYC, Intel Xeon).", "HSE06 single point, 4 runs (163 atoms): 861 to 1,273 s each on 16 vCPUs (AMD EPYC, Intel Xeon)."]}